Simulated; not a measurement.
{"formula": "CaCu3Ga2Ru2O12", "space_group": "C2/m", "property": "magnetic ground state among collinear orders", "method": {"name": "r²SCAN+U (U = 3 eV on Cu)", "program": "dft", "known_error": "It can choose the wrong order, or give one to a crystal that really has none, and on three antiferromagnets of divalent Cu in our tests, r²SCAN with a U made the strongest coupling 1.3 to 1.9 times the measured one. Its competing phases and elements may have used one too. Put on one zero, their energies agreed within 0.13 meV per atom in nine of ten, but about one magnetic run in fifty ended in another state."}, "notes": ["The moments are spins alone, and a site's is that within a sphere whose radius is about 0.4 of its atom's shortest bond. That holds only a third to three quarters of a 4d or 5d ion's spin.", "A label such as Cu1 counts that element's sites, in the structure's order.", "Where Cu is beyond divalent, the gap and the moments can be false: r²SCAN with a U gave both to LaCuO₃, whose films are paramagnetic metals (Wang et al., arXiv:2504.07369, 2025)."], "caution": "Some of these results are doubtful; see the notes after them.", "structure": {"cell": {"a": 10.446, "b": 7.327, "c": 7.401, "beta": 134.79}, "sites": [["Ca", "2a", 0, 0, 0], ["Cu", "2b", 0, 0.5, 0], ["Cu", "2c", 0, 0, 0.5], ["Cu", "2d", 0, 0.5, 0.5], ["Ga", "4f", 0.25, 0.25, 0.5], ["Ru", "4e", 0.25, 0.25, 0], ["O", "4i", 0.1771, 0, 0.4813], ["O", "4i", 0.1748, 0, 0.8708], ["O", "8j", 0.0047, 0.3056, 0.8284], ["O", "8j", 0.194, 0.3223, 0.6984]], "relaxed_in": "r²SCAN+U (U = 3 eV on Cu)", "starting_structure": "a calculated one from the Materials Project"}, "values": {"magnetic_order": "ferrimagnetic", "kind_of_order_is_decided_in_this_method": true, "net_moment_μB_per_formula_unit": 3.0, "magnetisation_T": 0.17, "site_moments_μB": {"Cu1": -0.57, "Cu2": -0.63, "Cu3": -0.6, "Ru": 1.41, "O2": 0.1, "O3": 0.09, "O4": 0.09}, "list_of_orders": [{"order": "the ground state's order (spins opposed in all of the Cu1–Ru pairs at 3.19 Å, all of the Cu2–Ru pairs at 3.20 Å, all of the Cu3–Ru pairs at 3.20 Å and none of the Cu2–Cu3 pairs at 3.66 Å)", "energy_meV_per_magnetic_atom": 0}, {"order": "spins opposed in half of the Cu1–Ru pairs at 3.19 Å, all of the Cu2–Ru pairs at 3.20 Å, all of the Cu3–Ru pairs at 3.20 Å and none of the Cu2–Cu3 pairs at 3.66 Å", "energy_meV_per_magnetic_atom": 28}, {"order": "spins opposed in all of the Cu1–Ru pairs at 3.19 Å, half of the Cu2–Ru pairs at 3.20 Å, half of the Cu3–Ru pairs at 3.20 Å and all of the Cu2–Cu3 pairs at 3.66 Å", "energy_meV_per_magnetic_atom": 38}]}, "ground_state": {"method": "r²SCAN+U", "program": "dft", "energy_above_hull_meV_per_atom": 11}, "notes_on_the_results": {"notes": ["By their coarse meshes of k-points, the list's energies can be several meV off.", "Another structure of this formula, one from the Materials Project in space group Pn-3, lies 11 meV per atom below the crystal.", "Spins are opposed in all of the Cu1–Ru pairs at 3.19 Å and in all of the Cu2–Ru pairs at 3.20 Å.", "This is the lowest state found from 29 collinear starts. The list's distances and energies, per Cu or Ru atom, are from rougher runs with fewer k-points, on the structure relaxed from parallel spins. Some spins of a parallel start turned over by themselves, so there is no relaxed parallel state to compare with. The list leaves out further states, from +39 up.", "The electrons with a U may settle in several states, and this is the lowest that a search found in this cell.", "The crystal has moments on Ru, which has no U, and in our tests on such compounds the gap in r²SCAN+U was typically a third of HSE06's.", "The ground state leaves out spin–orbit coupling, which is strong on Ru, and can change or remove the moments, and with them the order and any gap."]}}